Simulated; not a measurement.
{"formula": "B4C", "space_group": "Cm", "property": "relaxed structure and ground state", "method": {"name": "revPBE+D3", "program": "dft", "in_general": "The crystal is relaxed with density functional theory in a plane-wave PAW code, using revPBE+D3, with spin. That is revPBE, a GGA functional, with the D3(BJ) correction for dispersion forces. DFT starts from a learned potential's guess (PET-MAD or PET-OMat) where that lies near the starting structure, and from the starting structure too where the guess goes far. A few collinear magnetic orders are tried wherever a moment survives, and the relaxation keeps the starting symmetry unless such an order lowers it. All this is at 0 K, for perfectly ordered crystals, without zero-point energy, spin–orbit coupling or a Hubbard U.", "caveats": ["Real boron carbide has mostly B₁₁C icosahedra and C–B–C chains, and is rhombohedral because the C takes different places in different icosahedra. In this ordered monoclinic model it always takes the same."]}, "values": {"volume_Å3_per_atom": 7.09, "density_g_per_cm3": 2.59, "formation_energy_eV_per_atom": -0.1, "band_gap_eV": 2.86, "least_direct_gap_eV": 3.14, "magnetic_order": "none"}, "structure": {"cell": {"a": 8.7, "b": 5.561, "c": 5.01, "beta": 118.68}, "sites": [["B", "2a", 0, 0, 0], ["B", "2a", 0.1846, 0, 0.6572], ["B", "2a", 0.3828, 0, 0.6311], ["B", "2a", 0.6934, 0, 0.807], ["B", "4b", 0.0243, 0.1626, 0.3248], ["B", "4b", 0.1324, 0.2571, 0.1181], ["B", "4b", 0.2505, 0.2546, 0.5141], ["B", "4b", 0.3566, 0.1612, 0.3031], ["C", "2a", 0.1968, 0, 0.9939], ["C", "2a", 0.5713, 0, 0.9232], ["C", "2a", 0.8189, 0, 0.7001]], "relaxed_in": "revPBE+D3", "starting_structure": "a calculated one from the Materials Project", "before_relaxation": {"space_group": "Cm", "cell": {"a": 8.755, "b": 5.594, "c": 5.046, "beta": 118.8}, "sites": [["B", "2a", 0, 0, 0], ["B", "2a", 0.1852, 0, 0.6566], ["B", "2a", 0.3833, 0, 0.631], ["B", "2a", 0.6939, 0, 0.8082], ["B", "4b", 0.0248, 0.1625, 0.3239], ["B", "4b", 0.1327, 0.2569, 0.1184], ["B", "4b", 0.2509, 0.2544, 0.5141], ["B", "4b", 0.3566, 0.161, 0.3039], ["C", "2a", 0.1964, 0, 0.9943], ["C", "2a", 0.5729, 0, 0.9228], ["C", "2a", 0.8176, 0, 0.7012]]}}, "notes_on_the_results": {"notes": ["Relaxed B₄C: space group Cm, 15 atoms in the primitive cell, 7.09 Å³ per atom, 2.59 g/cm³", "Neighbours: B1 and B6 have 2 C at 1.57 to 1.75 Å and 4 B at 1.74 to 1.79 Å. B2, B3 and B7 have 1 C at 1.59 to 1.64 Å and 5 B at 1.74 to 1.82 Å. B4 has 2 C at 1.43 and 1.44 Å (178° apart). B5 has 6 B at 1.72 to 1.82 Å. B8 has 5 B (1 at 1.72, 1 at 1.78 and 3 at 1.79 Å) and 1 C at 1.75 Å. C1 has 6 B (1 at 1.64, 1 at 1.73 and 4 at 1.75 Å). C2 and C3 have 4 B at 1.43 to 1.60 Å.", "Formation energy: −0.100 eV per atom, from α-rhombohedral B (space group R-3m) and graphite (space group P6_3/mmc).", "Magnetism: no moments survive from a start with parallel spins.", "Band gap (revPBE+D3): 2.86 eV, indirect, from the zone-boundary point k = (1, 0, 0) to the zone-boundary point k = (0, 0, 0.5). The least direct gap is 3.14 eV, at the zone-boundary point k = (0, 0, 0.5). Here k is in the reciprocal axes of the conventional cell."]}, "run_times": {"this_calculation": ["The learned potential PET-MAD, first guess at the structure, which DFT may not use (15 atoms): 10 s on 4 vCPUs (AMD EPYC).", "revPBE+D3 single point, 2 runs (15 atoms): 7 s (392 k-points) and 9 s (80 k-points, spin-polarised) on 4 vCPUs (Intel Xeon).", "revPBE+D3 relaxation (15 atoms, 80 k-points, 7 steps): 19 s on 4 vCPUs (Intel Xeon).", "revPBE+D3 single point with band energies, 2 runs (15 atoms, 80 k-points): 3 s (bands at 17 k-points) and 23 s (bands at 151 k-points) on 4 vCPUs (Intel Xeon).", "s-dftd3, D3 dispersion energies at several volumes (15 atoms): 1 s on 4 vCPUs (AMD EPYC).", "Together these used 4.8 vCPU-minutes."]}}